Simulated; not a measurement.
{"formula": "CuBr", "space_group": "F-43m", "property": "the optical frequencies, with the atoms that move in each", "method": {"name": "lattice dynamics at Γ, starting from the crystal as relaxed in vdW-DF-cx", "program": "VASP 6.6.1", "run_in": "vdW-DF-cx", "as_run": ["VASP calculated the vibrations at Γ from displacements in vdW-DF-cx, for the relaxed crystal."], "in_general": "The harmonic frequencies at the zone centre of the primitive cell are calculated in the ground state's own method and magnetic order, for a metal or an insulator. They leave out the longitudinal shift, anharmonicity and the rest of the zone, so they can't show that a crystal is stable. Against 15 or more crystals' measurements, r²SCAN's and HSE06's highest frequency was typically 2 or 3% off, more if soft. Our DFT code gives the force constants, or VASP the forces on displaced atoms, from which our own scripts take them. The scripts impose the crystal's symmetry and the acoustic sum rule, and find the modes."}, "notes": ["VASP calculated the vibrations at Γ from displacements in vdW-DF-cx, for the relaxed crystal."], "values": {"lowest_optical_vibration_at_Γ_in_cm⁻¹": 139, "highest_vibration_at_Γ_without_the_longitudinal_shift_in_cm⁻¹": 139}, "structure": {"cell": {"a": 5.627}, "sites": [["Cu", "4a", 0, 0, 0], ["Br", "4c", 0.25, 0.25, 0.25]], "relaxed_in": "vdW-DF-cx", "starting_structure": "a measured one from the Crystallography Open Database"}, "notes_on_the_results": {"notes": ["Optical vibrations at Γ in cm⁻¹: 139 (×3). Its kinetic energy is 56% Cu and 44% Br. In a polar crystal these are the transverse frequencies.", "Each element's frequency in cm⁻¹, if one of its atoms moved in every primitive cell, all in step, with the other atoms held, as a root mean square over sites and directions: Cu 104 and Br 93. That leaves out the forces between an atom and its own copies, the nearest 4.0 Å away, so an atom that moved alone could be far faster. The root mean square of all the frequencies at Γ, with the three acoustic ones as zero, is 98 cm⁻¹."]}, "run_times": {"this_calculation": ["VASP, vdW-DF-cx forces in one displaced cell for Γ phonons, 2 runs (2 atoms, 1,024 k-points): 35 to 36 s each on 16 vCPUs (AMD EPYC)."]}}